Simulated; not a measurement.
{"formula": "BaCa2Pd", "space_group": "Cmcm", "property": "optical response and colour of a metal", "method": {"name": "r²SCAN", "program": "dft", "known_error": "In our tests on 21 metals, its reflectance near 633 nm missed the measured one by 4 percentage points in the median, but by 19 to 28 in copper, TiN and AuAl₂, and in an earlier test by 38 in VN."}, "notes": ["The spectrum is that of independent particles, without local fields or spin–orbit coupling. The free electrons' damping isn't calculated, but taken as 0.1 eV. The transitions between bands are smeared by 0.1 eV, and their lifetimes, which would smooth peaks and dips, are left out.", "A reflectance is a flat surface's at normal incidence, and the colour is that of its mirror reflection in daylight. They and ε are means over polarisations. The film is free-standing and has that mean ε, and the sunlight is AM1.5G. The sphere is far smaller than the wavelength, and a value for a range is a mean over photon energy.", "Local fields would change ε most for light polarised perpendicular to its layers.", "The lowest plasmon is taken as the first energy at which ε₁ rises through zero with an ε₂ under 2, or under 5 if that zero is sharp. The strongest peak of energy loss can lie far higher. Over 8 eV ε₁ often grazes zero, so the plasmon can be many eV wide, and another zero could have counted. Its energy hasn't been tested against measurement."], "structure": {"cell": {"a": 4.253, "b": 13.734, "c": 9.931}, "sites": [["Ba", "4c", 0, 0.0761, 0.25], ["Ca", "8f", 0, 0.3438, 0.0716], ["Pd", "4c", 0, 0.7529, 0.25]], "relaxed_in": "r²SCAN", "starting_structure": "a calculated one from the Alexandria database"}, "values": {"unscreened_plasma_energy_of_free_electrons_eV": 2.31, "least_unscreened_plasma_energy_over_polarisations_eV": 2.22, "polarisation_of_plasmon_and_onset": "none, as they are those of the mean ε", "lowest_plasmon_eV": 8.4, "interband_onset_eV": null, "reflectance_percent": {"450 nm": 47, "550 nm": 57, "633 nm": 60, "650 nm": 60}, "permittivity_at_633_nm": {"ε1": -6.4, "ε2": 8.8}, "interband_ε2": {"0.5 eV": 49, "0.75 eV": 41, "1 eV": 30, "1.25 eV": 26, "1.5 eV": 16, "2 eV": 8.5, "3 eV": 4.5, "5 eV": 2.7}, "plasmonic_quality_−ε1/ε2_at_633_nm": 0.73, "colour_CIELAB": {"L*": 80, "a*": 0, "b*": 11, "C*": 11}, "sunlight_absorbed_by_an_opaque_piece_percent": 40, "daylight_through_a_10_nm_film_percent": 50, "width_of_hyperbolic_range_eV": 0.0, "absorption_of_a_small_sphere_in_water_um2_per_um3": {"400 to 700 nm": 43, "700 to 1350 nm": 7.0}, "mean_interband_ε2_from_800_to_2500_nm": 31}, "ground_state": {"method": "r²SCAN", "program": "dft", "energy_above_hull_meV_per_atom": 39, "magnetic_order": "none"}, "notes_on_the_results": {"notes": ["The free electrons' plasma energy is 2.31 eV (2.3 along a, 2.4 along b and 2.2 along c). With the transitions between bands, the lowest plasmon lies at 8.40 eV, where the mean ε₁ rises through zero and ε₂, with the free electrons' part, is 0.67. By axis, the lowest plasmons are: 6.83 eV (a zero at 0.52 eV is too damped) along a, none under 8 eV along b and none under 8 eV along c.", "The mean ε₂ of the transitions between bands is already over 1 at 0.3 eV, the lowest energy that is looked at, so no onset is given. A clear window, in which it stays under 1 just above the plasmon, is looked for only where the plasmon lies under 5 eV.", "At 633 nm, by axis, ε is −4.6 + 10i along a, −5.1 + 8.3i along b and −9.6 + 7.9i along c. Depending on the polarisation, it reflects 54% along a, 56% along b and 70% along c, a contrast of 16 points.", "The absorption of a small sphere of it in water has no strong, clear peak between 0.5 and 5 eV, but rises to 96 μm² per μm³ by 5 eV. The sphere's plasmon needs ε₁ near −3.5 and a small ε₂.", "From 0.52 eV to 0.80 eV, ε₁ is negative for one polarisation and positive for another, and that is the widest of several such stretches. But to count as hyperbolic it has to be larger in size than ε₂ in both, and no such range is 0.05 eV wide. Within that stretch it comes nearest at 0.64 eV, where ε is 5.1 + 44i along a, −17 + 49i along b and −2.2 + 44i along c."]}, "run_times": {"this_property": ["r²SCAN single point with independent-particle optics (8 atoms, 240 k-points, 120-point k-mesh for the optics, 166 bands, k·p interpolation between the k-points): 2.4 min on 4 vCPUs (AMD EPYC)."]}}